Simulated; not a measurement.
{"formula": "MgZnS2", "space_group": "Cm", "property": "large polarons", "method": {"name": "r²SCAN, by Fröhlich's model and Feynman's solution of it, from the band masses, the Born charges and the vibrations at Γ", "program": "dft", "known_error": "In our tests on six simple semiconductors and halides, the electrons' coupling lay within 20% of the value that follows from measurements in five (listed by Devreese, arXiv:cond-mat/0004497) and was half of it in CuCl (whose measured phonon we took from memory), and holes, edges of d or f bands and compounds of Pb, Bi or Po weren't tested."}, "notes": ["Masses are in electron masses, at the polar phonons' energy from each band edge, and α is the Fröhlich coupling. The model leaves out short-range forces, which can trap a carrier whatever its α.", "The remaining notes are on the crystal's structure and ground state.", "The gap in r²SCAN is typically 20 to 30% too narrow, by our tests."], "values": {"electron_frohlich_coupling": 0.724, "electron_polaron_binding_meV": 34, "electron_polaron_mass_m_e": 0.27, "hole_frohlich_coupling": 1.63, "hole_polaron_binding_meV": 78, "hole_polaron_mass_m_e": 1.6, "mean_longitudinal_polar_phonon_meV": 47}, "structure": {"cell": {"a": 12.955, "b": 3.899, "c": 6.781, "beta": 99.9}, "sites": [["Mg", "2a", 0, 0, 0], ["Mg", "2a", 0.2462, 0, 0.7398], ["Zn", "2a", 0.4947, 0, 0.4924], ["Zn", "2a", 0.7485, 0, 0.249], ["S", "2a", 0.1913, 0, 0.0678], ["S", "2a", 0.4372, 0, 0.8008], ["S", "2a", 0.6784, 0, 0.5451], ["S", "2a", 0.9322, 0, 0.3161]], "relaxed_in": "r²SCAN", "starting_structure": "a calculated one from the Alexandria database"}, "ground_state": {"method": "r²SCAN", "program": "dft", "energy_above_hull_meV_per_atom": 28, "magnetic_order": "none"}, "notes_on_the_results": {"notes": ["ε∞ is 4.52 and ε₀ is 7.38, and 1/ε∞ − 1/ε₀, as a mean over directions, is 0.0858. The longitudinal polar modes that screen most lie between 37 and 51 meV.", "Electrons, at Γ: the conductivity mass is 0.24, and α uses ⟨√m⟩² = 0.24. Summed over the polar modes, α is 0.72, and with a mean phonon of 47 meV the length √(ħ/2mω) is 18.3 Å. The polaron is bound by 34.2 meV, and its mass is 0.27.", "Holes, at Γ: the conductivity mass is 1.2, and α uses ⟨√m⟩² = 1.2, over 3 bands. Summed over the polar modes, α is 1.63, and with a mean phonon of 47 meV the length √(ħ/2mω) is 8.1 Å. The polaron is bound by 78.0 meV, and its mass is 1.6. The bands' mixing, which is left out, would make the polaron heavier. By direction and band, the masses run from about 0.23 to 4.2 or more, so one mass stands for them only roughly."]}, "run_times": {"this_property": ["r²SCAN DFPT Γ-point phonons, permittivity and Born charges with their ground state (8 atoms, 60 k-points, further k-points of its own for the field's response): 33 s on 16 vCPUs (Intel Xeon).", "r²SCAN single point with band energies (8 atoms, 60 k-points, bands at 105 k-points): 15 s on 4 vCPUs (Intel Xeon).", "Together these used 9.8 vCPU-minutes."]}}